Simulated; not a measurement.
{"material": "amorphous SiO₂/largely crystalline HfO₂ with an oxide layer of 50% Be and 50% Ti", "family": "dipole layers between amorphous silica and largely crystalline hafnia", "design": {"dopant": "Ti", "codopant": "Be", "share": 50}, "added_cations_1e14_per_cm2": {"Be": 3.63, "Ti": 3.63}, "method": "Learned potentials made this structure. NEP89 quenched the two films, and PET-MAD relaxed them, and then, with every mass set to 25 u, melted the middle of the stack at 5000 K, held it at 3200 K for 4.5 ps, cooled it to 1400 K in 9 ps and then to 100 K, and relaxed it. r²SCAN at 500 eV (PAW, Γ point, dipole correction) then relaxed it for up to 12 steps, towards 0.12 eV/Å. Atoms tagged 0 stayed where the potentials put them, and those tagged 2 moved as one body. The undoped stacks' and crystalline oxides' values were calculated beforehand in the DFT code, with the same PAW files. A threshold shift is the vacuum step of a blank, which is the same stack with a layer of HfO₂, less this stack's.", "check_against_measurements": "This method missed its check: for six elements, differences between mean shifts were 0.32 V off, where 0.25 was allowed and predicting no change gives 0.44. That supports a large change's direction, and not its size. The other quantities are unchecked. No measured shift was compared for Be. Measured with Ti alone, in other stacks: about +0.25 V for 1 nm of its oxide (Maeng et al., Applied Physics Letters 96, 082905, 2010).", "limits": "There is no silicon channel, gate metal or fixed charge, and the layer was put at the interface by hand. The potentials have no explicit long-range electrostatics. PET-MAD's energies favour large dipoles more than r²SCAN's do, so it probably exaggerates differences between layers. The slab's free faces can set its gap. The melt's height is fixed by an assumed volume for each oxide, which the added thickness mostly repeats.", "note": "This is one small glass. Its step scatters from glass to glass by 0.6 to 1.2 V, depending on the layer, so only the mean of many is a prediction. A state's shares are as the DFT code divides it among the atoms, and another division would give other shares.", "zero_of_the_shifts": "The blank only adds HfO₂ to HfO₂, which should shift nothing, yet its vacuum step lies 0.26 ± 0.05 V from that of the stack with no layer, for an unknown cause. So the zero of these shifts is unsure by about that much, and those from the blank were mostly more negative than the measured ones.", "threshold_shift_of_all_cells_V": {"mean": 0.081, "standard_error": 0.068, "cells": 128, "mean_from_the_stack_with_no_layer": 0.345}, "r2SCAN": {"vacuum_step_hafnia_less_silica_eV": 0.222, "slab_gap_eV": 2.758, "highest_filled_state_shares": {"O": 0.92, "Si": 0.0, "Hf": 0.05, "Be": 0.02, "Ti": 0.01}, "lowest_empty_state_shares": {"O": 0.21, "Si": 0.0, "Hf": 0.02, "Be": 0.01, "Ti": 0.76}, "threshold_shift_V": -1.574, "largest_force_left_eV_per_angstrom": 0.512, "dopants": {"Be": {"effective_coordination_number": 3.04, "oxygen_bond_angstrom": 1.553, "share_of_its_oxygens_on_Si": 0.33, "share_of_its_oxygens_on_Hf": 0.58}, "Ti": {"effective_coordination_number": 4.54, "oxygen_bond_angstrom": 1.895, "share_of_its_oxygens_on_Si": 0.25, "share_of_its_oxygens_on_Hf": 0.69}}, "Si_O_Si_bridges": 41, "oxygens_on_one_Si": 13, "O_O_bonds": 0}, "structure_from_the_learned_potentials": {"cell_angstrom": [10.5, 10.5, 28.0], "elements": "O O O O Si O O Si O Si O Si O O O O O Si Si O O Si Si Si O Si O O O Si O O O Si Si O O O Si O Si O O Si O Si O O Si O O O O O Si O O O O O O Si O Si Si O O O Si O O Si O O Hf O O O O O Hf O Hf Hf O O O Hf Hf O Hf Hf O O Hf Hf O O O O O O O O O Hf O O Hf Hf O O O O O O O Hf O O O Hf Hf Hf O Hf Hf O O O Hf O O O Hf O O O Hf O Hf O Hf O O Be Ti O O O Ti O Ti O O O O Be O Be Be Ti O O", "tags": "11101010110011101010101001111111010100000111000000000001100111001111000111221212221211212222211111112212122121221211212111211122221221122111212211111111111111111111", "positions_angstrom": [[5.6, 4.712, 11.184], [8.16, 6.959, 9.962], [9.961, 2.696, 11.921], [5.884, 2.443, 5.456], [9.762, 1.817, 10.591], [0.564, 1.267, 5.371], [6.972, 0.232, 15.861], [8.22, 1.629, 8.256], [8.729, 4.982, 11.942], [4.334, 5.363, 10.34], [4.979, 0.571, 7.221], [3.121, 4.092, 7.638], [8.477, 9.75, 13.965], [0.716, 9.219, 9.903], [1.612, 7.268, 12.471], [8.508, 2.124, 5.216], [0.72, 4.951, 11.288], [9.2, 8.319, 5.833], [1.704, 8.29, 9.007], [8.0, 7.351, 5.227], [5.485, 0.709, 9.854], [5.835, 0.018, 8.474], [9.9, 9.12, 13.531], [1.862, 1.843, 8.733], [3.276, 1.653, 5.587], [4.562, 7.921, 8.902], [8.472, 2.267, 9.708], [3.55, 4.796, 9.049], [3.222, 5.617, 11.453], [1.722, 6.194, 11.245], [0.071, 4.557, 13.788], [1.552, 6.834, 9.735], [7.012, 6.582, 7.504], [10.116, 4.282, 12.28], [3.934, 6.487, 6.125], [3.245, 8.762, 9.309], [9.583, 1.3, 7.452], [5.411, 6.386, 5.431], [4.66, 1.943, 6.405], [0.157, 7.94, 5.184], [6.974, 6.236, 5.903], [9.396, 0.255, 10.809], [3.045, 1.485, 9.738], [1.166, 4.715, 14.975], [1.915, 0.639, 7.641], [9.534, 1.0, 5.849], [1.792, 3.168, 7.77], [2.84, 7.321, 5.266], [8.152, 7.243, 8.464], [7.395, 0.229, 8.068], [2.162, 9.77, 5.38], [4.149, 7.168, 7.567], [7.429, 4.682, 5.584], [3.195, 5.057, 6.35], [1.643, 8.293, 5.763], [5.216, 3.62, 13.818], [5.063, 6.773, 9.921], [9.048, 9.944, 5.582], [7.467, 2.858, 7.498], [6.184, 7.574, 12.358], [4.484, 2.5, 11.536], [7.082, 9.602, 14.787], [4.41, 3.12, 7.495], [1.981, 0.748, 5.996], [4.214, 1.124, 10.834], [0.567, 1.948, 9.67], [5.814, 8.889, 8.611], [7.137, 5.783, 18.364], [7.337, 3.072, 5.89], [9.196, 7.953, 7.436], [1.437, 8.235, 7.36], [10.374, 9.553, 11.258], [5.625, 8.043, 17.617], [4.48, 10.393, 16.932], [2.192, 0.533, 22.388], [0.439, 6.931, 22.813], [3.999, 3.29, 19.229], [2.195, 9.78, 20.804], [0.422, 0.756, 19.022], [5.693, 9.787, 20.801], [9.191, 0.534, 22.386], [5.692, 7.26, 21.002], [9.184, 10.142, 18.641], [5.692, 0.537, 22.385], [3.022, 9.498, 14.238], [9.564, 8.342, 12.052], [5.692, 2.01, 20.995], [7.581, 1.933, 16.706], [7.443, 8.374, 21.284], [7.443, 4.491, 22.758], [5.692, 5.786, 22.389], [0.444, 3.119, 21.286], [3.943, 4.49, 22.761], [9.439, 0.925, 16.958], [7.629, 7.513, 17.431], [0.32, 2.273, 17.467], [9.209, 8.794, 17.131], [4.198, 5.877, 18.618], [0.23, 8.426, 14.722], [2.128, 1.101, 17.221], [0.442, 4.489, 22.758], [9.193, 7.255, 20.992], [5.642, 9.432, 14.006], [7.445, 6.934, 22.811], [2.001, 9.074, 16.825], [7.443, 3.123, 21.284], [2.192, 7.252, 20.998], [1.285, 6.324, 15.406], [3.941, 8.372, 21.288], [8.936, 4.712, 18.69], [7.442, 9.741, 22.759], [0.441, 9.739, 22.755], [7.344, 3.469, 19.203], [2.192, 2.002, 20.997], [7.143, 8.028, 15.418], [3.805, 8.57, 19.177], [3.94, 6.932, 22.816], [5.694, 7.17, 14.192], [9.193, 2.005, 20.997], [9.041, 3.319, 17.376], [1.465, 6.334, 18.136], [2.421, 4.789, 18.685], [3.942, 3.123, 21.286], [7.122, 6.011, 11.705], [7.401, 3.126, 15.235], [2.093, 10.021, 18.719], [2.192, 5.783, 22.39], [5.692, 4.538, 20.803], [3.942, 1.682, 22.812], [3.944, 9.74, 22.762], [5.646, 4.39, 18.347], [7.441, 1.684, 22.81], [9.19, 9.783, 20.801], [3.153, 3.688, 17.096], [5.615, 9.882, 18.657], [9.193, 4.532, 20.8], [0.442, 1.68, 22.816], [0.472, 8.672, 19.032], [0.459, 7.631, 17.025], [7.559, 8.601, 19.153], [9.192, 5.785, 22.384], [7.299, 0.535, 18.527], [0.443, 8.368, 21.284], [2.194, 4.531, 20.805], [0.538, 3.639, 19.042], [5.118, 3.534, 12.311], [3.917, 1.958, 17.726], [3.93, 0.689, 19.122], [2.644, 4.355, 14.396], [3.729, 6.981, 14.335], [3.115, 0.049, 15.824], [5.433, 4.789, 16.078], [4.058, 3.65, 15.254], [9.372, 6.288, 17.428], [6.786, 5.559, 13.738], [3.721, 1.769, 15.42], [4.0, 10.444, 11.89], [4.29, 9.879, 13.24], [0.777, 3.671, 16.115], [4.455, 7.379, 18.391], [6.477, 4.235, 14.722], [2.113, 7.728, 14.165], [5.646, 2.476, 17.395], [0.483, 10.1, 12.701]]}, "structure_after_r2SCAN": {"cell_angstrom": [10.5, 10.5, 28.0], "elements": "O O O O Si O O Si O Si O Si O O O O O Si Si O O Si Si Si O Si O O O Si O O O Si Si O O O Si O Si O O Si O Si O O Si O O O O O Si O O O O O O Si O Si Si O O O Si O O Si O O Hf O O O O O Hf O Hf Hf O O O Hf Hf O Hf Hf O O Hf Hf O O O O O O O O O Hf O O Hf Hf O O O O O O O Hf O O O Hf Hf Hf O Hf Hf O O O Hf O O O Hf O O O Hf O Hf O Hf O O Be Ti O O O Ti O Ti O O O O Be O Be Be Ti O O", "tags": "11101010110011101010101001111111010100000111000000000001100111001111000111221212221211212222211111112212122121221211212111211122221221122111212211111111111111111111", "positions_angstrom": [[5.599, 4.674, 10.998], [8.115, 7.068, 9.973], [9.944, 2.676, 11.926], [5.884, 2.443, 5.456], [9.744, 1.828, 10.574], [0.564, 1.267, 5.371], [6.73, 0.408, 15.638], [8.22, 1.629, 8.256], [8.644, 4.91, 11.716], [4.314, 5.41, 10.29], [4.979, 0.571, 7.221], [3.121, 4.092, 7.638], [8.254, 10.001, 13.724], [0.621, 9.177, 9.835], [1.523, 7.412, 12.325], [8.508, 2.124, 5.216], [0.707, 4.965, 11.441], [9.2, 8.319, 5.833], [1.653, 8.243, 9.0], [8.0, 7.351, 5.227], [5.509, 0.744, 9.837], [5.835, 0.018, 8.474], [9.679, 9.325, 13.401], [1.862, 1.843, 8.733], [3.276, 1.653, 5.587], [4.521, 7.945, 8.893], [8.504, 2.351, 9.665], [3.509, 4.82, 9.03], [3.204, 5.682, 11.402], [1.68, 6.212, 11.237], [-0.236, 4.536, 13.869], [1.468, 6.777, 9.693], [7.012, 6.582, 7.504], [9.987, 4.281, 12.284], [3.934, 6.487, 6.125], [3.18, 8.731, 9.313], [9.583, 1.3, 7.452], [5.411, 6.386, 5.431], [4.66, 1.943, 6.405], [0.157, 7.94, 5.184], [6.974, 6.236, 5.903], [9.289, 0.265, 10.641], [3.12, 1.654, 9.691], [0.963, 5.036, 14.873], [1.915, 0.639, 7.641], [9.534, 1.0, 5.849], [1.792, 3.168, 7.77], [2.84, 7.321, 5.266], [8.152, 7.243, 8.464], [7.395, 0.229, 8.068], [2.162, 9.77, 5.38], [4.149, 7.168, 7.567], [7.429, 4.682, 5.584], [3.195, 5.057, 6.35], [1.643, 8.293, 5.763], [5.065, 4.188, 13.509], [5.064, 6.787, 9.859], [9.048, 9.944, 5.582], [7.467, 2.858, 7.498], [5.769, 7.416, 12.289], [4.59, 2.322, 11.727], [6.848, 9.789, 14.535], [4.41, 3.12, 7.495], [1.981, 0.748, 5.996], [4.215, 1.116, 10.793], [0.595, 1.897, 9.704], [5.767, 8.91, 8.606], [6.839, 6.162, 18.085], [7.337, 3.072, 5.89], [9.196, 7.953, 7.436], [1.437, 8.235, 7.36], [10.245, 9.564, 11.142], [5.325, 8.417, 17.284], [4.213, 10.812, 16.564], [1.867, 0.983, 22.052], [0.115, 7.381, 22.476], [3.627, 3.674, 18.872], [1.871, 10.229, 20.468], [0.12, 1.206, 18.74], [5.368, 10.237, 20.464], [8.866, 0.984, 22.05], [5.368, 7.71, 20.665], [8.876, 10.537, 18.342], [5.367, 0.986, 22.048], [2.829, 9.774, 14.03], [9.389, 8.423, 11.988], [5.367, 2.46, 20.658], [7.326, 2.207, 16.367], [7.119, 8.823, 20.948], [7.118, 4.941, 22.421], [5.367, 6.236, 22.053], [0.119, 3.569, 20.95], [3.619, 4.94, 22.424], [9.194, 1.266, 16.642], [7.346, 7.874, 17.188], [0.011, 2.631, 17.255], [8.896, 9.179, 16.857], [3.867, 6.296, 18.306], [-0.003, 8.718, 14.625], [1.877, 1.615, 16.928], [0.118, 4.939, 22.421], [8.868, 7.705, 20.655], [5.459, 9.545, 13.751], [7.121, 7.383, 22.475], [1.72, 9.577, 16.538], [7.118, 3.573, 20.947], [1.868, 7.702, 20.662], [1.046, 6.652, 15.144], [3.616, 8.821, 20.952], [8.619, 5.051, 18.361], [7.118, 10.191, 22.423], [0.116, 10.188, 22.418], [7.025, 3.857, 18.853], [1.868, 2.452, 20.66], [6.996, 8.226, 15.162], [3.499, 9.015, 18.822], [3.616, 7.382, 22.48], [5.553, 7.098, 14.207], [8.869, 2.455, 20.66], [8.766, 3.69, 16.967], [1.249, 6.812, 17.844], [2.057, 5.158, 18.223], [3.617, 3.572, 20.95], [7.054, 6.08, 11.648], [7.143, 3.23, 14.79], [1.83, 10.494, 18.422], [1.867, 6.232, 22.053], [5.367, 4.988, 20.466], [3.617, 2.132, 22.476], [3.619, 10.19, 22.425], [5.299, 4.831, 18.006], [7.117, 2.134, 22.473], [8.865, 10.232, 20.465], [3.345, 4.303, 16.709], [5.341, 10.269, 18.321], [8.869, 4.982, 20.464], [0.118, 2.13, 22.479], [0.179, 9.131, 18.702], [0.147, 8.06, 16.772], [7.225, 9.042, 18.838], [8.867, 6.235, 22.047], [7.014, 0.958, 18.228], [0.119, 8.818, 20.947], [1.87, 4.981, 20.468], [0.169, 4.036, 18.786], [5.121, 3.594, 12.13], [3.714, 2.376, 17.37], [3.695, 1.11, 18.763], [2.344, 4.622, 14.119], [3.529, 7.245, 14.283], [2.82, 0.419, 15.517], [5.435, 5.37, 15.626], [3.847, 4.01, 14.886], [9.118, 6.686, 17.204], [7.041, 5.772, 13.636], [3.455, 2.201, 15.078], [3.81, 10.337, 11.641], [4.128, 9.909, 13.041], [0.861, 4.337, 16.347], [4.125, 7.79, 18.065], [6.427, 4.52, 14.44], [1.968, 7.982, 14.009], [5.428, 2.882, 17.028], [0.33, 10.206, 12.549]]}, "run_times": ["melt and quench of 2 cells with the learned potential PET-MAD, 64 runs (164 atoms): 2,217 to 6,527 s each on 4 vCPUs (AMD EPYC, Intel Xeon).", "r²SCAN relaxation, 128 runs (164 atoms): 104 to 839 s each on 16 vCPUs (AMD EPYC, Intel Xeon).", "HSE06 single point, 4 runs (164 atoms): 380 to 562 s each on 16 vCPUs (AMD EPYC)."]}